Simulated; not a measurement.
{"formula": "FeRhPt", "space_group": "Cmcm", "property": "magnetic ground state among collinear orders", "method": {"name": "r²SCAN", "program": "dft", "known_error": "On metals of V to Ni other than oxides and halides in our tests, it told rightly whether a magnet has a net moment or is an antiferromagnet in 82 of 96, made strong magnets' net moments 14% too large on average, and gave moments to 13 of 22 that have no magnetic order. Its competing phases and elements may have used any of our builds. Put on one zero, their energies agreed within 0.13 meV per atom in nine of ten, but about one magnetic run in fifty ended in another state."}, "notes": ["The moments are spins alone, and a site's is that within a sphere whose radius is about 0.4 of its atom's shortest bond.", "The values with spin–orbit coupling rest on a further run, with no atom moved and the spins started along c. All the others leave it out.", "Moments that are too large can reverse the polarisation's sign, as they do in iron.", "r²SCAN puts the magnetic metals Cr, Fe and Co too low in energy beside many of their compounds, so one that has been made can seem unstable, most of all where that element is among its competing phases.", "In our tests r²SCAN made most magnetic metals' net moments too large, a few by over half. A weak moment can be several times too large, and even a large one may not be real.", "The magnetic orders were compared without spin–orbit coupling, which is strong on Rh, and can change which is lowest."], "caution": "Some of these results are doubtful; see the notes after them.", "values": {"magnetic_order": "ferromagnetic", "kind_of_order_is_decided_in_this_method": true, "net_moment_μB_per_formula_unit": 4.26, "magnetisation_T": 1.18, "site_moments_μB": {"Fe": 3.41, "Rh": 0.71, "Pt": 0.28}, "spin_polarisation_at_fermi_level_percent": -23, "with_spin_orbit": {"sizes_of_spin_moments_μB": {"Fe": 3.4, "Rh": 0.68, "Pt": 0.26}, "net_spin_moment_μB_per_formula_unit": 4.18}, "without_it_on_the_same_k_points": {"sizes_of_spin_moments_μB": {"Fe": 3.4, "Rh": 0.69, "Pt": 0.26}, "net_spin_moment_μB_per_formula_unit": 4.19}, "list_of_orders": [{"order": "parallel spins", "energy_meV_per_magnetic_atom": 0}, {"order": "spins opposed in half of the Fe–Fe pairs at 2.77 Å, none at 3.66 Å, half at 4.74 Å and none at 6.15 Å", "energy_meV_per_magnetic_atom": 34}, {"order": "spins opposed in half of the Fe–Fe pairs at 2.77 Å, none at 3.66 Å, half at 4.74 Å and all at 6.15 Å", "energy_meV_per_magnetic_atom": 38}, {"order": "spins opposed in none of the Fe–Fe pairs at 2.77 Å, none at 3.66 Å, all at 4.74 Å and all at 6.15 Å", "energy_meV_per_magnetic_atom": 40}, {"order": "spins opposed in all of the Fe–Fe pairs at 2.77 Å, none at 3.66 Å, none at 4.74 Å and all at 6.15 Å", "energy_meV_per_magnetic_atom": 65}]}, "structure": {"cell": {"a": 3.662, "b": 11.748, "c": 3.914}, "sites": [["Fe", "4c", 0, 0.0837, 0.25], ["Rh", "4c", 0, 0.4207, 0.25], ["Pt", "4c", 0, 0.7447, 0.25]], "relaxed_in": "r²SCAN", "starting_structure": "a calculated one from the Alexandria database"}, "ground_state": {"method": "r²SCAN", "program": "dft", "energy_above_hull_meV_per_atom": 54}, "notes_on_the_results": {"notes": ["By their coarse meshes of k-points, the list's energies can be several meV off.", "The polarisation is averaged over about 0.1 eV, and is negative since it favours the minority spin.", "This is the lowest state found from 11 collinear starts. The list's distances and energies, per Fe, are from rougher runs with fewer k-points, on the structure relaxed from parallel spins. With the two compared states relaxed and with the full k-points, the best other state lies 25 meV per Fe higher. The list leaves out further states, from +72 up."]}}